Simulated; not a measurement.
{"formula": "Ba2FeHfO6", "space_group": "Fm-3m", "property": "magnetic moments under pressure", "method": {"name": "r²SCAN+U (U = 2.5 eV on Fe), from cells of slightly less and more volume with the shape and atoms relaxed, at 0 K", "program": "dft", "known_error": "In our tests of r²SCAN on three strongly magnetic metals, the net moment's fall with pressure was within 12% of the measured one in two of them, but three times too small in YFe₂, and in 29 crystals whose d ln m/d ln V was 1 or more, another meta-GGA found no magnetic order in half, and typically differed by a factor of two in the rest."}, "notes": ["The values leave out spin–orbit coupling.", "The remaining notes are on the crystal's structure and ground state.", "r²SCAN+U can choose the wrong magnetic order, or give one to a crystal that really has none."], "caution": "The crystal's structure or ground state is in some doubt; see the notes after the results.", "structure": {"cell": {"a": 8.134}, "sites": [["Ba", "8c", 0.25, 0.25, 0.25], ["Fe", "4a", 0, 0, 0], ["Hf", "4b", 0.5, 0.5, 0.5], ["O", "24e", 0.2446, 0, 0]], "relaxed_in": "r²SCAN+U (U = 2.5 eV on Fe)", "starting_structure": "a calculated one from the Alexandria database"}, "values": {"log_moment_slope_with_log_volume": 0.42, "hydrostatic_bulk_modulus_GPa": 153}, "ground_state": {"method": "r²SCAN+U", "program": "dft", "energy_above_hull_meV_per_atom": 55, "magnetic_order": "antiferromagnetic"}, "notes_on_the_results": {"notes": ["With 2% less and more volume (steps of 0.02 in ln V), and the shape and atoms relaxed, in the same magnetic order, the pressure changes by +3.20 and −2.90 GPa, which is a bulk modulus of 153 GPa.", "The integral of the spin density's size, which is 0.45 μB per atom, changes by −0.84% when squeezed and by +0.85% when stretched, so d ln m/d ln V is 0.42.", "The remaining notes are on the crystal's structure and ground state.", "The Fe ions lie on a symmetry axis and, by a rough count from the net moment, may have their d level partly filled, and no run started from a Jahn–Teller distortion that alternates from ion to ion. So r²SCAN+U could have missed a gap that needs such a distortion, or an order of the orbitals or charges.", "The crystal comes out as a metal with its U, which suits insulators: a U favours moments, and an order of charges or orbitals that would open a gap can be missed."]}, "run_times": {"this_property": ["r²SCAN+U relaxation in a fixed cell, 7 runs (20 atoms, 360 k-points, spin-polarised): from 51 s to 91 s (both of those: 3 steps) on 16 vCPUs (Intel Xeon), summing to 7.3 min."]}}